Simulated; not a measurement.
{"formula": "K4AgF5", "space_group": "I4/m", "property": "Bader charges", "method": {"name": "r²SCAN, with Bader's analysis of the density", "program": "our DFT code", "known_error": "In our tests on over 100 crystals, our DFT code's and VASP's mean charges of an element differed by 0.01 e in the median, and by about 0.3 e at most, in perchlorates, where our DFT code's match a calculation with all the electrons."}, "notes": ["A Bader charge is not an oxidation state: in a salt it's usually smaller, and in an alloy it also counts how the atoms share the space.", "Our own script averages the atoms' charges, and gives any maximum of the density on a bond between two like atoms of a non-metal or metalloid to those atoms.", "The remaining notes are on the crystal's structure and ground state.", "r²SCAN puts Cu's and Ag's filled d levels too high, so such a compound's gap is typically 1 to 2 eV too narrow, and can close."], "values": {"mean_charges_e": {"K": 0.87, "Ag": 0.72, "F": -0.84}, "mean_basin_volumes_Å3": {"K": 18.9, "Ag": 21.2, "F": 16.4}}, "structure": {"cell": {"a": 8.242, "c": 5.258}, "sites": [["K", "8h", 0.2037, 0.4009, 0], ["Ag", "2a", 0, 0, 0], ["F", "2b", 0, 0, 0.5], ["F", "8h", 0.0931, 0.7122, 0]], "relaxed_in": "r²SCAN", "starting_structure": "a calculated one from the Alexandria database"}, "ground_state": {"method": "r²SCAN", "program": "our DFT code", "energy_above_hull_meV_per_atom": 19, "magnetic_order": "none"}, "run_times": {"this_property": ["Our DFT code, r²SCAN single point with Bader charges (10 atoms, 256 k-points): 9 s on 4 vCPUs (AMD EPYC)."]}}